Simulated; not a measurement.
{"formula": "LaIrPtGa5", "space_group": "Imm2", "property": "optical response and colour of a metal", "method": {"name": "r²SCAN", "program": "dft", "known_error": "In our tests on 21 metals, its reflectance near 633 nm missed the measured one by 4 percentage points in the median, but by 19 to 28 in copper, TiN and AuAl₂, and in an earlier test by 38 in VN."}, "notes": ["The spectrum is that of independent particles, without local fields or spin–orbit coupling. The free electrons' damping isn't calculated, but taken as 0.1 eV. The transitions between bands are smeared by 0.1 eV, and their lifetimes, which would smooth peaks and dips, are left out.", "A reflectance is a flat surface's at normal incidence, and the colour is that of its mirror reflection in daylight. They and ε are means over polarisations. The film is free-standing and has that mean ε, and the sunlight is AM1.5G. The sphere is far smaller than the wavelength, and a value for a range is a mean over photon energy.", "r²SCAN misplaces the f levels of La, so the transitions from or to them are unreliable.", "The lowest plasmon is taken as the first energy at which ε₁ rises through zero with an ε₂ under 2, or under 5 if that zero is sharp. The strongest peak of energy loss can lie far higher. Over 8 eV ε₁ often grazes zero, so the plasmon can be many eV wide, and another zero could have counted. Its energy hasn't been tested against measurement."], "values": {"unscreened_plasma_energy_of_free_electrons_eV": 4.69, "least_unscreened_plasma_energy_over_polarisations_eV": 3.79, "polarisation_of_plasmon_and_onset": "along a", "lowest_plasmon_eV": 14.14, "interband_onset_eV": null, "reflectance_percent": {"450 nm": 51, "550 nm": 55, "633 nm": 57, "650 nm": 57}, "permittivity_at_633_nm": {"ε1": -2.3, "ε2": 22}, "interband_ε2": {"0.5 eV": 38, "0.75 eV": 40, "1 eV": 36, "1.25 eV": 29, "1.5 eV": 24, "2 eV": 21, "3 eV": 14, "5 eV": 8.6}, "plasmonic_quality_−ε1/ε2_at_633_nm": 0.1, "colour_CIELAB": {"L*": 79, "a*": 2, "b*": 4, "C*": 4}, "sunlight_absorbed_by_an_opaque_piece_percent": 41, "daylight_through_a_10_nm_film_percent": 24, "width_of_hyperbolic_range_eV": 0.0, "absorption_of_a_small_sphere_in_water_um2_per_um3": {"400 to 700 nm": 16, "700 to 1350 nm": 5.2}, "mean_interband_ε2_from_800_to_2500_nm": 33}, "structure": {"cell": {"a": 4.126, "b": 7.183, "c": 10.015}, "sites": [["La", "2a", 0, 0, 0], ["Ir", "2b", 0, 0.5, 0.2344], ["Pt", "2b", 0, 0.5, 0.7584], ["Ga", "2b", 0, 0.5, 0.9972], ["Ga", "4d", 0, 0.1891, 0.6504], ["Ga", "4d", 0, 0.196, 0.3514]], "relaxed_in": "r²SCAN", "starting_structure": "a calculated one from the Open Quantum Materials Database"}, "ground_state": {"method": "r²SCAN", "program": "dft", "energy_above_hull_meV_per_atom": 51, "magnetic_order": "none"}, "notes_on_the_results": {"notes": ["The free electrons' plasma energy is 4.69 eV (5.1 along a, 3.8 along b and 5.0 along c). The plasmon is given for light polarised along a, where the crystal conducts best. That polarisation's ε₁ first rises through zero at 2.58 eV, but with an ε₂ of 14 that is too damped to count as a plasmon. The lowest zero that is sharp, or has little loss, is the plasmon at 14.14 eV.", "For light polarised along a, the ε₂ of the transitions between bands is already over 1 at 0.3 eV, the lowest energy that is looked at, so no onset is given. A clear window, in which it stays under 1 just above the plasmon, is looked for only where the plasmon lies under 5 eV.", "At 633 nm, by axis, ε is −3.9 + 20i along a, −3.8 + 24i along b and 0.79 + 21i along c. Depending on the polarisation, it reflects 58% along a, 60% along b and 54% along c, a contrast of 5 points by the unrounded values.", "The absorption of a small sphere of it in water has no strong, clear peak between 0.5 and 5 eV, but rises to 59 μm² per μm³ by 5 eV. The sphere's plasmon needs ε₁ near −3.5 and a small ε₂.", "From 4.14 eV to 4.85 eV, ε₁ is negative for one polarisation and positive for another, and that is the widest of several such stretches. But to count as hyperbolic it has to be larger in size than ε₂ in both, and no such range is 0.05 eV wide. Within that stretch it comes nearest at 4.56 eV, where ε is 0.41 + 8.9i along a, −2.5 + 9.3i along b and 0.85 + 9.2i along c."]}, "run_times": {"this_property": ["r²SCAN single point with independent-particle optics (8 atoms, 432 k-points, 216-point k-mesh for the optics, 123 bands, k·p interpolation between the k-points): 2.9 min on 4 vCPUs (Intel Xeon)."]}}